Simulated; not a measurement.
{"formula": "Ti3TaC4", "space_group": "Cmmm", "property": "phonon spectrum", "method": {"name": "harmonic phonons by finite displacements in r²SCAN", "program": "The DFT code for the forces and phonopy 4.13 for the dynamical matrices, with our own scripts for the force constants, their interpolation and the sums", "known_error": "In our tests on crystals that r²SCAN makes metals without moments, the entropy at 298 K was typically 2% from the measured one and at worst 13% too low (13 crystals), the highest optical frequency at Γ, without any longitudinal shift, typically 4% and at worst 14% (14), and the zone's boundary wasn't tested. Those tests had phonopy's usual interpolation, and not this one, which hasn't been tested against measurement. It's least sure for the softest sound waves, which it can make too stiff or too soft, and so for the displacements, above all in layers, chains or molecules."}, "notes": ["The force constants are from frozen waves at 8 distinct wavevectors, on a superlattice that is at least 12 Å across. One further wave was calculated apart, and the interpolation doesn't use it.", "The electrons are smeared by 0.15 eV, which weakens any anomaly that comes from the Fermi surface.", "The sums over the modes are given whether or not the crystal survives to each temperature, and leave out anharmonicity, thermal expansion and the electrons' part.", "The k-points can move a metal's low modes far: in our tests a denser mesh raised one by half in one metal, and made a large imaginary one real in another.", "An instability that the Fermi surface causes between the calculated wavevectors could be missed, as could a weak one to a uniform strain.", "The Debye temperature is that of a Debye spectrum with the same mean frequency, and can lie far from the usual one, which rests on the sound waves.", "Wavevectors q are in the reciprocal axes of the conventional cell. After ≡ comes the shortest equivalent one.", "The values leave out spin–orbit coupling."], "structure": {"cell": {"a": 6.172, "b": 8.722, "c": 3.09}, "sites": [["Ti", "2a", 0, 0, 0], ["Ti", "4f", 0.25, 0.25, 0.5], ["Ta", "2b", 0.5, 0, 0], ["C", "4h", 0.2478, 0, 0.5], ["C", "4i", 0, 0.249, 0]], "relaxed_in": "r²SCAN", "starting_structure": "a calculated one from the Alexandria database"}, "values": {"has_imaginary_modes": false, "highest_frequency_cm-1": 776, "optical_frequencies_at_gamma_cm-1": [177, 186, 203, 239, 282, 287, 321, 408, 422, 526, 526, 544, 566, 567, 577, 577, 615, 630, 630, 717, 774], "frequencies_at_zone_boundary_cm-1": {"q = (1/2, 1/2, 0)": [105, 107, 155, 177, 177, 231, 268, 270, 280, 296, 326, 361, 524, 528, 530, 546, 566, 600, 602, 602, 609, 614, 664, 674], "q = (1, 0, 0) ≡ (0, 1, 0)": [122, 140, 158, 213, 218, 219, 224, 276, 290, 290, 340, 377, 517, 519, 559, 565, 569, 584, 586, 630, 641, 666, 697, 723], "q = (0, 0, 1/2)": [141, 164, 212, 222, 283, 295, 303, 313, 319, 333, 349, 376, 556, 567, 568, 582, 584, 618, 619, 630, 640, 666, 694, 726], "q = (1, 0, 1/2)": [147, 150, 189, 236, 263, 264, 289, 307, 325, 326, 412, 423, 540, 544, 544, 566, 567, 577, 620, 620, 628, 630, 716, 776], "q = (1/2, 1/2, 1/2)": [153, 156, 199, 260, 266, 266, 290, 291, 320, 344, 360, 361, 540, 547, 552, 563, 603, 615, 616, 619, 637, 647, 672, 696]}, "dispersion_cm-1": {"(ζ, 0, 0)": {"ζ = 0": [0, 0, 0, 177, 186, 203, 239, 282, 287, 321, 408, 422, 526, 526, 544, 566, 567, 577, 577, 615, 630, 630, 717, 774], "ζ = 1/4*": [58, 63, 98, 181, 184, 205, 236, 279, 291, 318, 388, 396, 525, 533, 539, 552, 566, 574, 593, 613, 618, 625, 694, 748], "ζ = 1/2*": [101, 109, 141, 188, 191, 231, 234, 266, 307, 315, 342, 348, 522, 528, 536, 560, 571, 581, 607, 608, 609, 645, 648, 705], "ζ = 3/4*": [118, 141, 143, 204, 206, 223, 244, 282, 283, 307, 327, 359, 518, 533, 540, 559, 574, 580, 596, 628, 629, 640, 694, 700], "ζ = 1": [122, 140, 158, 213, 218, 219, 224, 276, 290, 290, 340, 377, 517, 519, 559, 565, 569, 584, 586, 630, 641, 666, 697, 723]}, "(0, ζ, 0)": {"ζ = 0": [0, 0, 0, 177, 186, 203, 239, 282, 287, 321, 408, 422, 526, 526, 544, 566, 567, 577, 577, 615, 630, 630, 717, 774], "ζ = 1/4*": [42, 42, 75, 177, 193, 206, 236, 277, 285, 322, 397, 413, 521, 521, 550, 564, 565, 573, 573, 620, 629, 630, 707, 763], "ζ = 1/2*": [82, 85, 127, 178, 212, 215, 229, 265, 285, 319, 372, 394, 514, 515, 558, 563, 568, 574, 574, 607, 631, 658, 687, 740], "ζ = 3/4*": [112, 123, 152, 192, 215, 225, 245, 248, 288, 308, 349, 381, 515, 516, 557, 563, 568, 581, 590, 612, 638, 671, 686, 726], "ζ = 1": [122, 140, 158, 213, 218, 219, 224, 276, 290, 290, 340, 377, 517, 519, 559, 565, 569, 584, 586, 630, 641, 666, 697, 723]}, "(0, 0, ζ)": {"ζ = 0": [0, 0, 0, 177, 186, 203, 239, 282, 287, 321, 408, 422, 526, 526, 544, 566, 567, 577, 577, 615, 630, 630, 717, 774], "ζ = 1/8*": [58, 64, 99, 192, 198, 206, 250, 285, 291, 320, 395, 406, 525, 533, 540, 564, 567, 578, 593, 613, 626, 629, 701, 757], "ζ = 1/4*": [108, 110, 163, 213, 214, 253, 276, 284, 316, 321, 367, 373, 523, 537, 561, 569, 582, 593, 608, 622, 628, 645, 666, 722], "ζ = 3/8*": [132, 149, 200, 220, 252, 290, 303, 310, 318, 339, 343, 359, 538, 565, 566, 568, 596, 619, 621, 628, 637, 639, 694, 707], "ζ = 1/2": [141, 164, 212, 222, 283, 295, 303, 313, 319, 333, 349, 376, 556, 567, 568, 582, 584, 618, 619, 630, 640, 666, 694, 726]}}, "density_of_states": {"bin_width_cm-1": 40, "percent_of_modes": [0, 0, 2, 7, 4, 6, 7, 10, 8, 4, 0, 0, 1, 12, 11, 14, 6, 5, 1, 0]}, "mean_frequency_cm-1": 429, "mean_frequency_by_element_cm-1": {"Ti": 292, "Ta": 162, "C": 598}, "debye_temperature_of_the_mean_frequency_K": 823, "widest_gap_cm-1": 88, "branch_groups": [{"branches": 12, "range_cm-1": [0, 423], "kinetic_energy_percent": {"Ti": 73, "Ta": 25}}, {"branches": 12, "range_cm-1": [511, 776], "kinetic_energy_percent": {"C": 98}}], "zero_point_energy_meV_per_atom": 79.8, "vibrational_free_energy_meV_per_atom": {"50 K": 80, "100 K": 79, "200 K": 74, "298 K": 62, "600 K": -7, "1000 K": -152}, "vibrational_entropy_J_per_K_mol_atoms": {"50 K": 0.4, "100 K": 2.4, "200 K": 8.4, "298 K": 14.4, "600 K": 28.6, "1000 K": 40.6}, "isochoric_heat_capacity_J_per_K_mol_atoms": {"50 K": 1.3, "100 K": 5.2, "200 K": 12.6, "298 K": 17.4, "600 K": 22.5, "1000 K": 24.0}, "isochoric_specific_heat_at_298_K_J_per_g_K": 0.373, "mean_on_site_force_constant_N_per_m": {"Ti": 256, "Ta": 324, "C": 258}, "rms_displacement_along_one_axis_at_298_K_Å": {"Ti": 0.052, "Ta": 0.047, "C": 0.056}, "rms_displacement_along_one_axis_at_0_K_Å": {"Ti": 0.036, "Ta": 0.025, "C": 0.049}, "rms_displacement_by_axis_at_298_K_Å": {"Ti": {"a": 0.052, "b": 0.051, "c": 0.052}, "Ta": {"a": 0.047, "b": 0.048, "c": 0.046}, "C": {"a": 0.057, "b": 0.056, "c": 0.056}}}, "ground_state": {"method": "r²SCAN", "program": "dft", "energy_above_hull_meV_per_atom": 3, "magnetic_order": "none"}, "notes_on_the_results": {"notes": ["For the interpolation, each force constant is shared among its pair's periodic images, with weights that fall as the seventh power of their distance, and the shares are then adjusted to meet Born and Huang's conditions of rotational invariance and zero stress. That leaves the modes at the superlattice's own wavevectors as they were calculated.", "Calculated apart, the lowest mode is 64 cm⁻¹ at q = (0, 1/3, 0), where the interpolation gives 56.", "The zone's boundary is listed only where a wave doubles the cell. The softest mode there has 88% of its kinetic energy on Ta, and moves the atoms mostly along c. Ta moves furthest.", "The dispersion's lines are in the reciprocal axes of the conventional cell, and run from Γ up to the wave that doubles the primitive cell. A point with * is interpolated, which is least sure for the lowest branches, and can make a real mode imaginary, or an imaginary one real."]}, "run_times": {"this_property": ["r²SCAN single point (8 atoms, 1,024 k-points): 16 s on 4 vCPUs (AMD EPYC).", "r²SCAN single point, 59 runs: from 15 s (8 atoms, 1,024 k-points) to 2.4 min (48 atoms, 224 k-points) on 16 vCPUs (AMD EPYC), summing to 47 min.", "phonopy, phonon spectrum and thermal properties from given force constants (8 atoms): 2 s on 4 vCPUs (AMD EPYC).", "phonopy, phonon spectrum and thermal properties from given force constants (8 atoms): 1 s on 1 vCPU (Intel Xeon).", "phonopy, phonon density of states from given force constants (8 atoms): 1 s on 1 vCPU (Intel Xeon).", "phonopy, phonon dispersion from given force constants (8 atoms): 1 s on 1 vCPU (Intel Xeon).", "Together these used 12 vCPU-hours."]}}